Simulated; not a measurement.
{"formula": "YbGeF7", "space_group": "P2_1", "property": "magnetic ground state among collinear orders", "method": {"name": "r²SCAN", "program": "dft", "known_error": "On compounds of Ce, Yb and the actinides in our tests, it told rightly whether a magnet has a net moment or is an antiferromagnet in 29 of 41, and gave moments to 30 of 43 that have no magnetic order. Its competing phases and elements may have used any of our builds. Put on one zero, their energies agreed within 0.13 meV per atom in nine of ten, but about one magnetic run in fifty ended in another state."}, "notes": ["The moments are spins alone, and a site's is that within a sphere whose radius is about 0.4 of its atom's shortest bond.", "The values with spin–orbit coupling rest on a further run, with no atom moved and the spins started along c. All the others leave it out.", "r²SCAN binds trivalent Yb too weakly, by about 0.6 eV for each Yb atom beyond its usual error, and divalent YbCl₂ by 0.4, in our tests against measurement. It also puts Yb's filled 4f levels too high, which narrows the gap of a compound of divalent Yb or closes it.", "Beside the open 4f shell of trivalent Ce, Eu or Yb, the gap in r²SCAN usually opens at the 4f levels, and was 4 to 8 times too narrow in our tests on five oxides.", "With spin–orbit coupling a gap in r²SCAN is usually too narrow, so it needn't be nearer the real one than the gap without."], "caution": "Some of these results are doubtful; see the notes after them.", "values": {"magnetic_order": "ferromagnetic", "kind_of_order_is_decided_in_this_method": false, "net_moment_μB_per_formula_unit": 1.0, "magnetisation_T": 0.1, "site_moments_μB": {"Yb": 0.97}, "with_spin_orbit": {"sizes_of_spin_moments_μB": {"Yb": 0.89}, "net_spin_moment_μB_per_formula_unit": 0.91}, "without_it_on_the_same_k_points": {"sizes_of_spin_moments_μB": {"Yb": 0.97}, "net_spin_moment_μB_per_formula_unit": 1.0}, "list_of_orders": [{"order": "parallel spins", "energy_meV_per_magnetic_atom": 0}, {"order": "spins opposed in none of the Yb–Yb pairs at 4.11 Å, all at 5.74 Å and all at 6.12 Å", "energy_meV_per_magnetic_atom": 0.0}, {"order": "spins opposed in none of the Yb–Yb pairs at 4.11 Å, none at 5.74 Å and all at 6.12 Å", "energy_meV_per_magnetic_atom": 0.0}, {"order": "spins opposed in none of the Yb–Yb pairs at 4.11 Å, all at 5.74 Å and none at 6.12 Å", "energy_meV_per_magnetic_atom": 0.0}, {"order": "spins opposed in all of the Yb–Yb pairs at 4.11 Å, none at 5.74 Å and none at 6.12 Å", "energy_meV_per_magnetic_atom": 0.3}]}, "structure": {"cell": {"a": 5.736, "b": 5.36, "c": 7.819, "beta": 103.17}, "sites": [["Yb", "2a", 0.1565, 0, 0.1907], ["Ge", "2a", 0.3138, 0.0153, 0.7239], ["F", "2a", 0.0984, 0.768, 0.7077], ["F", "2a", 0.0723, 0.6735, 0.0274], ["F", "2a", 0.0789, 0.2472, 0.6948], ["F", "2a", 0.2783, 0.0071, 0.4904], ["F", "2a", 0.3604, 0.0301, 0.9574], ["F", "2a", 0.4371, 0.3002, 0.2537], ["F", "2a", 0.48, 0.7698, 0.2701]], "relaxed_in": "r²SCAN", "starting_structure": "a guess, made by putting other elements into another crystal's structure, and relaxing or resizing it with learned potentials"}, "ground_state": {"method": "r²SCAN", "program": "dft", "energy_above_hull_meV_per_atom": 0}, "notes_on_the_results": {"notes": ["By their coarse meshes of k-points, the list's energies can be several meV off.", "The lowest orders that were compared lie within 1 meV per magnetic atom of each other, so in this method the crystal would order only below about 10 K, if at all, unless other pairs of spins couple more strongly.", "The magnetic order is undecided, since the lowest states are too close to rank with confidence. One of them has opposed spins and no net moment, and the values are for another. The pairs that F bridges at over 140° are Yb–F–Yb at 4.11 Å (148°).", "This is the lowest state found from 11 collinear starts. The list's distances and energies, per Yb, are from rougher runs with fewer k-points, on the structure relaxed from parallel spins. With the full k-points, and relaxed only where that promised a gain, the best other state lies within 0.1 meV per Yb of it. In the rougher runs, an opposed order at +0.3 meV per Yb has a gap in r²SCAN that is 0.07 eV wider than parallel spins'. The list leaves out further states, from +0.1 up."]}}